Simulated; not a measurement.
{"formula": "C18H18Cl2N2", "space_group": "P2_1/c", "property": "refractive index and optical absorption", "method": {"name": "r²SCAN+rVV10 by independent particles, moved to HSE06's gap, without excitons, local fields, phonons or spin–orbit coupling", "program": "dft", "known_error": "In our tests on three crystals of molecules or rare-gas atoms the refractive index was 6 to 9% too high, partly because their relaxed cells are denser than the measured ones."}, "notes": ["Local fields, which are strong in a molecule or a molecular ion, would lower the index most along its bonds, and can halve the birefringence.", "The onsets rest on HSE06's gap, which is too narrow in such crystals, and leave out excitons, which lower a real edge and so take back much of that error, or reverse it. In our two tests, that gap lay 0.3 and 0.4 eV above the measured edge of absorption.", "Coordinates of k are in the reciprocal axes of the conventional cell.", "The remaining notes are on the crystal's structure and ground state.", "In a crystal of molecules, the gap in r²SCAN+rVV10 was typically 35 to 45% narrower than by G₀W₀ in our tests."], "structure": {"cell": {"a": 7.589, "b": 7.131, "c": 15.94, "beta": 114.91}, "sites": [["C", "4e", 0.0156, 0.0796, 0.0326], ["C", "4e", 0.1159, 0.7453, 0.5025], ["C", "4e", 0.1803, 0.5352, 0.7927], ["C", "4e", 0.2115, 0.1985, 0.1805], ["C", "4e", 0.2336, 0.1539, 0.2706], ["C", "4e", 0.2684, 0.1253, 0.6617], ["C", "4e", 0.3063, 0.205, 0.8369], ["C", "4e", 0.3421, -0.0096, 0.7304], ["C", "4e", 0.3607, 0.0289, 0.8192], ["H", "4e", 0.0483, 0.528, 0.8043], ["H", "4e", 0.1017, 0.6587, 0.947], ["H", "4e", 0.0813, 0.6802, 0.0536], ["H", "4e", 0.1534, 0.6318, 0.7357], ["H", "4e", 0.266, 0.6981, 0.5386], ["H", "4e", 0.2559, 0.0966, 0.5927], ["H", "4e", 0.2956, 0.5909, 0.8558], ["H", "4e", 0.3842, 0.6459, 0.2149], ["H", "4e", 0.4177, 0.574, 0.374], ["N", "4e", 0.1519, 0.0578, 0.1139], ["Cl", "4e", 0.3311, 0.249, 0.4491]], "relaxed_in": "r²SCAN+rVV10", "starting_structure": "a measured one from the Crystallography Open Database"}, "values": {"refractive_index_at_long_wavelengths": 1.81, "electronic_permittivity": 3.27, "refractive_index_at_589_nm": 1.87, "refractive_index_at_589_nm_by_polarisation": {"along a": 1.62, "along b": 1.87, "perpendicular to the ab plane": 2.1}, "birefringence_at_long_wavelengths": 0.403, "birefringence_at_589_nm": 0.481, "abbe_number": 15, "onset_of_direct_absorption_at_1_per_μm_eV": 3.54, "onset_above_band_gap_eV": 0.08, "onset_of_direct_absorption_at_10_per_μm_eV": 3.56, "direct_absorption_at_589_nm_per_μm": 0, "efficiency_of_an_ideal_solar_cell_0.5_μm_thick_by_direct_absorption_percent": 1.1}, "ground_state": {"method": "r²SCAN+rVV10", "program": "dft", "energy_above_hull_meV_per_atom": 238, "magnetic_order": "none"}, "notes_on_the_results": {"notes": ["Every transition is moved up by 0.89 eV, which makes the least direct gap 3.54 eV, as in HSE06. The band gap in HSE06 is 3.46 eV, and without phonons nothing is absorbed between the two.", "The transition across r²SCAN+rVV10's least direct gap, at a point near k = (0.5, 0.25, 0), is weak: its Kane energy 2|p|²/m is 0.61 eV, as a mean over polarisations. The first transition at that point whose mean Kane energy is 1 eV or more lies 1.30 eV higher. But absorption is strong just above that gap, so the transition across the least direct gap doesn't describe the edge.", "Some polarisation reaches 1 per μm at 3.54 eV, and each has done so by 4.40 eV. But they don't all reach it at once until 4.87 eV.", "Up to 11 eV, the mean ε₂, smoothed by 0.1 eV, has 6 peaks, of which the lowest in energy and the most prominent are 2.9 at 3.7 eV, 3.3 at 4.9 eV, 6.0 at 5.8 eV and 1.8 at 9.4 eV.", "The remaining notes are on the crystal's structure and ground state.", "Its volume ends 9% smaller than in the measured structure from which it began. The calculation leaves out thermal and zero-point expansion."]}, "run_times": {"this_property": ["HSE06 single point with band energies (80 atoms, 12 k-points, bands at 8 k-points): 62 s on 32 vCPUs (Intel Xeon).", "r²SCAN+rVV10 single point with independent-particle optics (80 atoms, 24 k-points, 305 bands, k·p interpolation between the k-points): 61 s on 16 vCPUs (Intel Xeon).", "r²SCAN+rVV10 single point with independent-particle optics (80 atoms, 24 k-points, 1 k-point for the optics, 111 empty bands): 45 s on 16 vCPUs (Intel Xeon).", "Together these used 61 vCPU-minutes."]}}